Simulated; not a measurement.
{"formula": "Na2Sr2USe6", "space_group": "C2/m", "property": "effective masses", "method": {"name": "r²SCAN+rVV10 without spin–orbit coupling or phonons, as the bare bands' conductivity masses, averaged over each edge's carriers at 300 K", "program": "The DFT code and BoltzTraP2 26.3.1"}, "notes": ["A carrier's mass is the harmonic mean over directions.", "The distance to the next band is the least at one k-point, among the states within 0.1 eV of the edge.", "A density-of-states mass gives the effective density of states at 300 K, and can lie under the conductivity mass where a band isn't parabolic.", "Values are capped at 50 mₑ. A heavier mass is only rough, and the interpolation's noise can make it far too light.", "In reality an actinide's 5f bands are much changed by spin–orbit coupling and by correlation, which are left out, so the figures for any edge that is made of them are only a rough guide.", "Coordinates of k are in the reciprocal axes of the conventional cell.", "The remaining notes are on the crystal's structure and ground state.", "With spin–orbit coupling a gap in r²SCAN+rVV10 is usually too narrow, so it needn't be nearer the real one than the gap without."], "caution": "Some of these results are doubtful; see the notes after them.", "values": {"electron_mass_mₑ": "over 50", "electron_masses_by_direction_mₑ": {"at 10° from a": "over 50", "along b": "over 50", "at 10° from the normal to the ab plane": "over 50"}, "electron_density_of_states_mass_mₑ": 32, "effective_density_of_conduction_states_at_300_K_per_cm3": 4.6e+21, "conduction_bottom_at": "zone-boundary point k = (0.5, 0.5, −0.5)", "distance_to_the_next_conduction_band_eV": 0.26, "hole_mass_mₑ": 1.6, "hole_masses_by_direction_mₑ": {"at 4° from [101]": 1.1, "along b": 1.4, "at 8° from [10−1]": 4.2}, "hole_density_of_states_mass_mₑ": 3.3, "effective_density_of_valence_states_at_300_K_per_cm3": 1.5e+20, "valence_top_at": "zone-boundary point k = (0.5, 0.5, −0.5)", "distance_to_the_next_valence_band_eV": 0.25}, "structure": {"cell": {"a": 7.575, "b": 12.673, "c": 7.129, "beta": 110.73}, "sites": [["Na", "4g", 0, 0.1752, 0], ["Sr", "4h", 0, 0.3361, 0.5], ["U", "2c", 0, 0, 0.5], ["Se", "4i", 0.2106, 0, 0.2657], ["Se", "8j", 0.2281, 0.1498, 0.7381]], "relaxed_in": "r²SCAN+rVV10", "starting_structure": "a calculated one from the Alexandria database"}, "ground_state": {"method": "r²SCAN+rVV10", "program": "dft", "energy_above_hull_meV_per_atom": 90, "magnetic_order": "none"}, "notes_on_the_results": {"notes": ["Electrons, whose edge lies at the zone-boundary point k = (0.5, 0.5, −0.5): 370 mₑ at 10° from a, 540 along b and 940 at 10° from the normal to the ab plane, with a harmonic mean of 540. Their density-of-states mass, with all bands and valleys, is 32.2 mₑ. At the edge's own wavevector, the next band lies 0.40 eV higher. Among the states within 0.1 eV of the edge, that vertical distance falls to about 0.26 eV.", "The gap of these bands, 0.83 eV, is well under HSE06's with spin–orbit coupling, 1.64, so their edges may be other states than the real ones, or have other shapes.", "The remaining notes are on the crystal's structure and ground state.", "At its size, the gap in r²SCAN+rVV10 is typically 20 to 40% too narrow, by our tests, and can be under half the real one."], "on_the_method": {"known_error": "We have no test on bands as narrow as its electrons', whose masses depend strongly on the functional, and whose real carriers often hop as small polarons."}}, "run_times": {"this_property": ["r²SCAN+rVV10 single point with band energies, 5 runs (11 atoms, 80 k-points): from 5 s (bands at 55 k-points) to 34 s (bands at 320 k-points) on 16 vCPUs, summing to 83 s.", "BoltzTraP2, band interpolation and Boltzmann transport (11 atoms, 7 bands, 570 irreducible k-points): 10 s on 4 vCPUs (Intel Xeon).", "Together these used 23 vCPU-minutes."]}}